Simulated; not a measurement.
{"formula": "HgInPSe", "space_group": "R3m", "property": "shifts of the vibrations at Γ with pressure", "method": {"name": "harmonic modes at Γ, from force constants by displacements in r²SCAN+rVV10, in cells with 1% less and more volume, with the shape and atoms relaxed", "program": "The DFT code, with our own scripts for the modes and their slopes", "known_error": "In our tests on 14 insulators without moments, half of 62 measured slopes, all under 10 cm⁻¹ per GPa, were met within 0.4, and nine in ten within 1.1."}, "notes": ["A Grüneisen parameter is −d ln ν/d ln V, and a slope is that times the frequency over the bulk modulus, both at zero pressure and 0 K.", "Under 50 cm⁻¹ neither a Grüneisen parameter nor a slope counts as a value, since a small error in the forces can change them much.", "In our tests, two codes' Grüneisen parameters differed by up to 0.15 for lines above 170 cm⁻¹, and mostly by up to 0.4 for those from 90 to 150, and none under 90 was compared. For a line near 90 cm⁻¹ that pressure softens fast, they were −5.9 and −4.4.", "Polar modes are taken at their transverse frequencies.", "The values leave out spin–orbit coupling.", "The remaining notes are on the crystal's structure and ground state.", "The ground state's two gaps alone don't show whether spin–orbit coupling has inverted the bands."], "caution": "The crystal's structure or ground state is in some doubt; see the notes after the results.", "structure": {"cell": {"a": 4.213, "c": 21.064}, "sites": [["Hg", "3a", 0, 0, 0], ["In", "3a", 0, 0, 0.4868], ["P", "3a", 0, 0, 0.1171], ["Se", "3a", 0, 0, 0.6111]], "relaxed_in": "r²SCAN+rVV10", "starting_structure": "a calculated one, made by putting other elements into a structure from the Materials Project or the Crystallography Open Database and relaxing it with the learned potential PET-OMat"}, "values": {"highest_mode_slope_cm-1_per_GPa": 7.5, "highest_mode_gruneisen_parameter": 1.51, "least_gruneisen_parameter_of_modes_from_50_cm-1": 1.1, "modes": [{"frequency_cm-1": 27, "symmetry": "E", "allowed_in": "Raman and infrared", "gruneisen_parameter": null, "slope_cm-1_per_GPa": null, "kinetic_energy_and_motion": "In 51%, Hg 34%"}, {"frequency_cm-1": 122, "symmetry": "A1", "allowed_in": "Raman and infrared", "gruneisen_parameter": 1.1, "slope_cm-1_per_GPa": 2.2, "kinetic_energy_and_motion": "Hg 49%, In 33%, Se 18%"}, {"frequency_cm-1": 123, "symmetry": "E", "allowed_in": "Raman and infrared", "gruneisen_parameter": 2.0, "slope_cm-1_per_GPa": 4.0, "kinetic_energy_and_motion": "Se 79%, Hg 18%"}, {"frequency_cm-1": 196, "symmetry": "A1", "allowed_in": "Raman and infrared", "gruneisen_parameter": 1.61, "slope_cm-1_per_GPa": 5.1, "kinetic_energy_and_motion": "Se 60%, In 39%"}, {"frequency_cm-1": 307, "symmetry": "A1", "allowed_in": "Raman and infrared", "gruneisen_parameter": 1.2, "slope_cm-1_per_GPa": 6.0, "kinetic_energy_and_motion": "P 92%; stretches Hg–P"}, {"frequency_cm-1": 307, "symmetry": "E", "allowed_in": "Raman and infrared", "gruneisen_parameter": 1.51, "slope_cm-1_per_GPa": 7.5, "kinetic_energy_and_motion": "P 80%, In 20%; stretches In–P"}], "bulk_modulus_GPa": 61, "percent_change_of_axes_for_1_percent_of_volume": {"a": 0.37, "c": 0.26}}, "ground_state": {"method": "r²SCAN+rVV10", "program": "dft", "energy_above_hull_meV_per_atom": 29, "magnetic_order": "none"}, "notes_on_the_results": {"notes": ["A separate calculation of its harmonic spectrum, by frozen waves, found no imaginary mode at its own wavevectors.", "The remaining notes are on the crystal's structure and ground state.", "In r²SCAN+rVV10, a gap as narrow as this crystal's is often half the real one, or less."]}, "run_times": {"this_property": ["r²SCAN+rVV10 relaxation in a fixed cell, 5 runs (4 atoms, 392 k-points): from 12 s (1 step) to 18 s (4 steps) on 4 vCPUs (AMD EPYC), summing to 74 s.", "r²SCAN+rVV10 finite-difference Γ-point phonons with their ground state, 4 runs (4 atoms): from 28 s (392 k-points) to 74 s (1,372 k-points) on 16 vCPUs (AMD EPYC), summing to 4.0 min.", "Together these used 69 vCPU-minutes."]}}